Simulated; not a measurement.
{"material": "amorphous SiO₂/largely crystalline HfO₂ with an oxide layer of 75% Sc and 25% Ti", "family": "dipole layers between amorphous silica and largely crystalline hafnia", "design": {"dopant": "Ti", "codopant": "Sc", "share": 75}, "added_cations_1e14_per_cm2": {"Sc": 5.44, "Ti": 1.81}, "method": "Learned potentials made this structure. NEP89 quenched the two films, and PET-MAD relaxed them, and then, with every mass set to 25 u, melted the middle of the stack at 5000 K, held it at 3200 K for 4.5 ps, cooled it to 1400 K in 9 ps and then to 100 K, and relaxed it. r²SCAN at 500 eV (PAW, Γ point, dipole correction) then relaxed it for up to 12 steps, towards 0.12 eV/Å. Atoms tagged 0 stayed where the potentials put them, and those tagged 2 moved as one body. The undoped stacks' and crystalline oxides' values were calculated beforehand in the DFT code, with the same PAW files. A threshold shift is the vacuum step of a blank, which is the same stack with a layer of HfO₂, less this stack's.", "check_against_measurements": "This method missed its check: for six elements, differences between mean shifts were 0.32 V off, where 0.25 was allowed and predicting no change gives 0.44. That supports a large change's direction, and not its size. The other quantities are unchecked. Measured with Sc alone, in other stacks: −0.05 V for a whole film of its oxide, with fixed charge taken out (Adachi et al., ECS Transactions 11(4), 157, 2007). Measured with Ti alone, in other stacks: about +0.25 V for 1 nm of its oxide (Maeng et al., Applied Physics Letters 96, 082905, 2010).", "limits": "There is no silicon channel, gate metal or fixed charge, and the layer was put at the interface by hand. The potentials have no explicit long-range electrostatics. PET-MAD's energies favour large dipoles more than r²SCAN's do, so it probably exaggerates differences between layers. The slab's free faces can set its gap. The melt's height is fixed by an assumed volume for each oxide, which the added thickness mostly repeats.", "note": "This is one small glass. Its step scatters from glass to glass by 0.6 to 1.2 V, depending on the layer, so only the mean of many is a prediction. A state's shares are as the DFT code divides it among the atoms, and another division would give other shares.", "zero_of_the_shifts": "The blank only adds HfO₂ to HfO₂, which should shift nothing, yet its vacuum step lies 0.26 ± 0.05 V from that of the stack with no layer, for an unknown cause. So the zero of these shifts is unsure by about that much, and those from the blank were mostly more negative than the measured ones. This layer's mean shift is negative from the blank and positive from the stack with no layer, so the calculation doesn't show which way it moves a threshold.", "threshold_shift_of_all_cells_V": {"mean": -0.134, "standard_error": 0.06, "cells": 128, "mean_from_the_stack_with_no_layer": 0.131}, "r2SCAN": {"vacuum_step_hafnia_less_silica_eV": -0.925, "slab_gap_eV": 3.458, "highest_filled_state_shares": {"O": 0.95, "Si": 0.0, "Hf": 0.05, "Sc": 0.0, "Ti": 0.0}, "lowest_empty_state_shares": {"O": 0.24, "Si": 0.02, "Hf": 0.02, "Sc": 0.04, "Ti": 0.68}, "threshold_shift_V": -0.683, "largest_force_left_eV_per_angstrom": 0.115, "dopants": {"Sc": {"effective_coordination_number": 4.71, "oxygen_bond_angstrom": 2.073, "share_of_its_oxygens_on_Si": 0.36, "share_of_its_oxygens_on_Hf": 0.64}, "Ti": {"effective_coordination_number": 3.92, "oxygen_bond_angstrom": 1.83, "share_of_its_oxygens_on_Si": 0.43, "share_of_its_oxygens_on_Hf": 0.29}}, "Si_O_Si_bridges": 42, "oxygens_on_one_Si": 12, "O_O_bonds": 0}, "structure_from_the_learned_potentials": {"cell_angstrom": [10.5, 10.5, 29.0], "elements": "O O O Si O Si O Si O O O Si Si O Si O Si O O Si O O O Si Si O O O Si Si O Si O Si O Si O Si O Si O O Si O Si O O O O Si O O O O O O O O O O Si O Si O Si O O O O O Si O Hf Hf O Hf O O O O O O Hf O Hf Hf O Hf O Hf O O O O O Hf Hf Hf O O Hf O Hf O O O O Hf Hf O O O Hf O O O Hf O O Hf O O O Hf O O O O O O Hf O Hf O O O Hf O O Hf O O Hf O O O Sc O O O Ti Sc O Sc Sc O O O O O Sc Ti O O Sc", "tags": "111010011010001111101001000000111001010101100100101101010011110010001110222112122122121111221112111212121121212122121122212221212111212212121221111111111111111111111", "positions_angstrom": [[2.425, 5.812, 10.074], [4.544, 1.136, 12.52], [4.501, 0.425, 9.949], [3.048, 6.274, 8.615], [5.688, 5.444, 9.766], [3.704, 4.766, 6.149], [3.866, 1.414, 7.66], [4.849, 10.484, 11.436], [2.08, 7.49, 12.065], [5.513, 8.206, 5.535], [5.173, 6.212, 14.493], [8.765, 9.824, 6.467], [5.03, 0.634, 8.476], [2.208, 0.648, 5.711], [2.436, 9.022, 11.755], [6.428, 10.096, 11.708], [5.59, 6.971, 9.152], [0.092, 7.029, 10.519], [8.364, 1.475, 10.022], [8.962, 6.721, 6.658], [7.581, 7.915, 16.324], [8.94, 5.704, 7.938], [10.147, 10.12, 5.623], [1.348, 6.264, 11.238], [7.987, 1.631, 8.454], [7.657, 6.452, 5.688], [0.04, 3.918, 9.095], [5.44, 9.821, 7.585], [5.764, 9.775, 5.978], [8.961, 4.293, 8.735], [4.042, 9.121, 11.698], [6.807, 8.484, 11.573], [0.516, 1.317, 9.423], [3.611, 1.467, 6.059], [2.461, 5.691, 5.546], [6.459, 6.404, 13.576], [8.666, 0.412, 7.657], [8.156, 2.281, 11.414], [1.766, 6.825, 7.793], [0.75, 10.214, 9.263], [6.324, 6.992, 7.732], [8.169, 4.741, 10.065], [4.682, 2.458, 15.808], [6.371, 1.542, 8.527], [6.106, 6.777, 6.126], [8.284, 8.029, 11.221], [8.414, 3.063, 7.805], [5.112, 5.533, 5.723], [1.857, 9.677, 10.363], [1.471, 6.856, 6.184], [6.06, 8.034, 10.232], [9.891, 9.404, 9.61], [4.819, 0.511, 5.383], [3.968, 3.877, 15.681], [8.879, 8.308, 7.063], [4.004, 1.027, 15.316], [3.632, 4.993, 7.77], [3.628, 3.132, 5.737], [4.509, 7.583, 19.39], [2.126, 10.031, 13.043], [9.782, 8.375, 10.84], [6.391, 7.962, 13.022], [1.202, 9.896, 6.129], [1.726, 8.403, 5.65], [6.73, 4.744, 10.826], [1.096, 9.805, 7.734], [4.09, 7.516, 8.813], [7.354, 10.024, 5.65], [6.756, 3.16, 11.247], [1.715, 2.72, 11.228], [0.439, 2.737, 10.241], [10.402, 6.494, 5.917], [4.204, 9.404, 23.183], [9.46, 9.4, 23.195], [5.35, 0.652, 23.617], [3.235, 5.828, 19.443], [5.04, 9.388, 17.456], [0.424, 2.4, 21.799], [9.558, 3.481, 14.593], [5.676, 5.903, 21.798], [5.346, 4.154, 23.612], [2.413, 5.894, 17.647], [4.2, 5.901, 23.183], [8.206, 2.4, 21.612], [8.301, 2.43, 15.833], [1.541, 0.652, 22.081], [5.255, 5.97, 17.387], [8.733, 9.626, 16.367], [9.685, 0.657, 19.585], [8.823, 5.71, 19.676], [0.427, 9.401, 21.8], [8.202, 5.903, 21.612], [1.783, 0.635, 19.979], [7.587, 4.25, 16.401], [2.018, 4.181, 20.019], [1.536, 7.65, 22.077], [6.192, 4.182, 18.066], [3.11, 2.459, 19.406], [6.147, 2.485, 14.968], [2.91, 0.656, 23.556], [0.72, 0.634, 18.186], [0.103, 7.646, 23.61], [1.305, 7.602, 17.517], [5.346, 7.652, 23.614], [7.903, 6.149, 14.237], [7.054, 0.81, 20.056], [8.164, 0.652, 23.574], [6.157, 7.728, 18.172], [4.201, 2.401, 23.185], [9.676, 3.97, 19.362], [2.949, 5.898, 21.594], [9.661, 1.215, 16.807], [1.538, 4.15, 22.078], [2.955, 9.412, 21.595], [10.166, 9.235, 17.854], [5.681, 9.404, 21.804], [8.548, 2.325, 19.592], [7.622, 6.011, 18.119], [2.907, 4.153, 23.551], [9.458, 2.397, 23.195], [0.421, 5.898, 21.795], [10.268, 6.619, 16.673], [8.161, 7.652, 23.569], [6.792, 4.152, 22.094], [0.103, 4.148, 23.613], [4.318, 0.72, 19.446], [2.954, 2.399, 21.594], [7.464, 2.289, 17.895], [2.907, 7.654, 23.546], [1.957, 2.132, 17.856], [8.815, 9.192, 19.619], [10.27, 9.195, 12.148], [9.456, 5.898, 23.194], [5.068, 2.353, 17.412], [8.16, 4.151, 23.568], [8.21, 9.409, 21.613], [8.447, 6.101, 16.12], [0.108, 0.649, 23.615], [1.938, 7.637, 19.613], [6.796, 0.653, 22.098], [4.446, 4.13, 19.202], [5.68, 2.402, 21.805], [6.791, 7.653, 22.095], [9.76, 7.435, 19.668], [7.971, 1.505, 12.792], [0.744, 5.164, 12.248], [3.33, 9.392, 19.549], [2.744, 7.833, 15.995], [2.193, 9.694, 17.72], [6.51, 5.55, 12.177], [0.292, 10.203, 13.516], [2.497, 1.785, 12.869], [10.224, 9.463, 15.029], [5.997, 0.665, 18.375], [3.846, 5.839, 15.912], [7.524, 9.628, 18.128], [0.412, 1.466, 13.312], [7.106, 4.121, 19.903], [1.945, 3.344, 13.881], [7.15, 7.804, 19.959], [3.533, 9.664, 16.232], [0.322, 3.562, 13.24], [9.706, 2.943, 11.44], [7.592, 0.439, 15.322], [6.368, 0.942, 13.754]]}, "structure_after_r2SCAN": {"cell_angstrom": [10.5, 10.5, 29.0], "elements": "O O O Si O Si O Si O O O Si Si O Si O Si O O Si O O O Si Si O O O Si Si O Si O Si O Si O Si O Si O O Si O Si O O O O Si O O O O O O O O O O Si O Si O Si O O O O O Si O Hf Hf O Hf O O O O O O Hf O Hf Hf O Hf O Hf O O O O O Hf Hf Hf O O Hf O Hf O O O O Hf Hf O O O Hf O O O Hf O O Hf O O O Hf O O O O O O Hf O Hf O O O Hf O O Hf O O Hf O O O Sc O O O Ti Sc O Sc Sc O O O O O Sc Ti O O Sc", "tags": "111010011010001111101001000000111001010101100100101101010011110010001110222112122122121111221112111212121121212122121122212221212111212212121221111111111111111111111", "positions_angstrom": [[2.511, 5.771, 10.068], [4.826, 1.194, 12.537], [4.514, 0.538, 9.977], [3.048, 6.274, 8.615], [5.74, 5.496, 9.894], [3.704, 4.766, 6.149], [3.866, 1.414, 7.66], [5.106, 10.58, 11.404], [2.316, 7.56, 11.982], [5.513, 8.206, 5.535], [5.706, 6.548, 14.639], [8.765, 9.824, 6.467], [5.03, 0.634, 8.476], [2.208, 0.648, 5.711], [2.683, 9.085, 11.669], [6.68, 10.2, 11.372], [5.602, 6.971, 9.164], [0.267, 7.078, 10.49], [8.414, 1.578, 10.014], [8.962, 6.721, 6.658], [8.108, 8.407, 16.314], [8.94, 5.704, 7.938], [10.147, 10.12, 5.623], [1.514, 6.341, 11.227], [7.987, 1.631, 8.454], [7.657, 6.452, 5.688], [0.04, 3.918, 9.095], [5.44, 9.821, 7.585], [5.764, 9.775, 5.978], [8.961, 4.293, 8.735], [4.282, 9.22, 11.698], [6.979, 8.588, 11.399], [0.631, 1.346, 9.437], [3.611, 1.467, 6.059], [2.461, 5.691, 5.546], [6.881, 6.695, 13.578], [8.666, 0.412, 7.657], [8.256, 2.339, 11.444], [1.766, 6.825, 7.793], [0.857, 10.249, 9.267], [6.324, 6.992, 7.732], [8.226, 4.767, 10.08], [5.113, 2.964, 15.861], [6.371, 1.542, 8.527], [6.106, 6.777, 6.126], [8.383, 7.959, 10.989], [8.414, 3.063, 7.805], [5.112, 5.533, 5.723], [2.024, 9.698, 10.296], [1.471, 6.856, 6.184], [6.098, 8.077, 10.17], [10.002, 9.485, 9.673], [4.819, 0.511, 5.383], [4.276, 4.305, 15.71], [8.879, 8.308, 7.063], [4.658, 1.425, 15.364], [3.632, 4.993, 7.77], [3.628, 3.132, 5.737], [5.239, 8.11, 19.495], [2.309, 10.122, 12.906], [9.9, 8.379, 10.832], [6.653, 8.189, 12.912], [1.202, 9.896, 6.129], [1.726, 8.403, 5.65], [6.846, 4.837, 10.927], [1.096, 9.805, 7.734], [4.09, 7.516, 8.813], [7.354, 10.024, 5.65], [6.866, 3.257, 11.382], [1.818, 2.891, 11.123], [0.493, 2.781, 10.212], [10.402, 6.494, 5.917], [4.994, 9.918, 23.141], [10.251, 9.913, 23.153], [6.141, 1.165, 23.575], [3.981, 6.318, 19.418], [5.604, 9.829, 17.506], [1.215, 2.913, 21.757], [9.943, 3.685, 14.478], [6.466, 6.417, 21.756], [6.137, 4.667, 23.57], [2.942, 6.377, 17.732], [4.99, 6.414, 23.14], [8.997, 2.913, 21.57], [8.724, 2.868, 15.839], [2.332, 1.165, 22.039], [5.71, 6.451, 17.524], [9.235, 10.164, 16.388], [10.356, 1.168, 19.537], [9.473, 6.228, 19.582], [1.218, 9.914, 21.758], [8.992, 6.416, 21.57], [2.471, 1.177, 19.912], [8.138, 4.754, 16.336], [2.741, 4.675, 19.971], [2.327, 8.163, 22.035], [6.833, 4.699, 18.095], [3.786, 2.947, 19.339], [6.555, 3.051, 14.968], [3.701, 1.169, 23.514], [1.377, 1.148, 18.144], [0.894, 8.159, 23.568], [1.791, 8.047, 17.649], [6.137, 8.165, 23.572], [8.385, 6.608, 14.157], [7.75, 1.345, 20.006], [8.955, 1.165, 23.532], [6.792, 8.207, 18.207], [4.992, 2.914, 23.143], [10.321, 4.495, 19.268], [3.74, 6.411, 21.552], [10.158, 1.672, 16.77], [2.328, 4.663, 22.036], [3.746, 9.926, 21.553], [10.762, 9.771, 17.786], [6.472, 9.918, 21.762], [9.211, 2.836, 19.542], [8.173, 6.484, 18.059], [3.697, 4.666, 23.509], [10.249, 2.91, 23.153], [1.212, 6.412, 21.753], [10.794, 7.068, 16.672], [8.952, 8.165, 23.526], [7.582, 4.665, 22.052], [0.894, 4.662, 23.571], [5.0, 1.209, 19.436], [3.744, 2.912, 21.552], [8.011, 2.828, 17.894], [3.698, 8.167, 23.504], [2.616, 2.611, 17.769], [9.531, 9.672, 19.564], [10.319, 9.116, 12.209], [10.246, 6.411, 23.152], [5.577, 2.884, 17.439], [8.951, 4.664, 23.526], [9.001, 9.922, 21.57], [8.978, 6.614, 16.046], [0.898, 1.162, 23.573], [2.65, 8.161, 19.674], [7.586, 1.166, 22.056], [5.163, 4.599, 19.277], [6.471, 2.915, 21.762], [7.582, 8.166, 22.053], [10.536, 7.893, 19.417], [8.1, 1.529, 12.804], [0.952, 5.282, 12.284], [4.03, 9.87, 19.51], [3.268, 8.252, 16.044], [2.779, 10.144, 17.727], [6.804, 5.684, 12.277], [0.487, 10.31, 13.372], [2.726, 1.85, 12.619], [10.595, 9.763, 14.994], [6.627, 1.171, 18.352], [4.301, 6.286, 16.006], [8.12, 10.088, 18.177], [0.651, 1.559, 13.108], [7.82, 4.646, 19.886], [2.295, 3.328, 13.734], [7.961, 8.228, 19.926], [4.101, 10.031, 16.264], [0.641, 3.63, 13.123], [9.811, 2.994, 11.433], [7.898, 0.923, 15.498], [6.51, 1.365, 13.975]]}, "run_times": ["melt and quench of 2 cells with the learned potential PET-MAD, 64 runs (165 atoms): 2,443 to 5,454 s each on 4 vCPUs (AMD EPYC, Intel Xeon).", "r²SCAN relaxation, 128 runs (165 atoms): 82 to 1,142 s each on 16 vCPUs (AMD EPYC, Intel Xeon).", "HSE06 single point, 4 runs (165 atoms): 401 to 666 s each on 16 vCPUs (AMD EPYC)."]}